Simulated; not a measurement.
{"formula": "Cs3RbOs2O8", "space_group": "P-3m1", "property": "magnetic ordering temperature, exchange couplings and magnons", "method": {"name": "r²SCAN fit to collinear orders' energies, with a classical Monte Carlo", "program": "The DFT code and UppASD 6.0.2", "known_error": "On insulators in our tests, it came within a quarter of the measured ordering temperature for 8 of 17, and was mostly too high."}, "notes": ["These values belong to the calculated collinear order, which may well not be the real one, and another order would have others.", "The couplings are from the energies of collinear orders, with the relaxed crystal held. 13 runs were made, in cells of up to 28 atoms. The k-meshes have 18 to 36 points.", "The model leaves out anisotropy, which can hold a collinear order against a small gain.", "The Curie–Weiss temperature is much rougher than an ordering temperature, and can have the wrong sign where couplings compete.", "A coupling's neighbours are the number of such pairs that an atom of its first site has, on average.", "With the same couplings, quantum spins S would have mean-field and Curie–Weiss temperatures (S + 1)/S times as large as these classical ones.", "The values leave out spin–orbit coupling.", "The remaining notes are on the crystal's structure and ground state.", "With spin–orbit coupling a gap in r²SCAN is usually too narrow, so it needn't be nearer the real one than the gap without.", "The magnetic orders were compared without spin–orbit coupling, which is strong on Os, and can change which is lowest.", "r²SCAN can choose the wrong magnetic order, or give one to a crystal that really has none."], "caution": "Some of these results are doubtful; see the notes after them.", "values": {"neel_temperature_K": null, "mean_field_temperature_K": null, "curie_weiss_temperature_K": -17, "model_keeps_the_order": false, "magnon_bandwidth_meV": null, "mean_spins_with_what_they_induce_μB": {"Os": 2.0}, "chief_couplings": [{"pair": "Os–Os", "distance_Å": 5.11, "neighbours": 3, "spins": "67% opposed", "J_meV": -0.18}, {"pair": "Os–Os", "distance_Å": 6.3, "neighbours": 3, "spins": "33% opposed", "J_meV": -0.22}, {"pair": "Os–Os", "distance_Å": 6.52, "neighbours": 6, "spins": "67% opposed", "J_meV": -0.47}, {"pair": "Os–Os", "distance_Å": 8.29, "neighbours": 3, "spins": "parallel", "J_meV": -0.02}, {"pair": "Os–Os", "distance_Å": 8.5, "neighbours": 2, "spins": "opposed", "J_meV": -0.08}, {"pair": "Os–Os", "distance_Å": 9.06, "neighbours": 3, "spins": "opposed", "J_meV": -0.05}]}, "structure": {"cell": {"a": 6.521, "c": 8.503}, "sites": [["Cs", "1a", 0, 0, 0], ["Cs", "2d", "1/3", "2/3", 0.3429], ["Rb", "1b", 0, 0, 0.5], ["Os", "2d", "1/3", "2/3", 0.7967], ["O", "2d", "1/3", "2/3", 1.0046], ["O", "6i", 0.187, 0.813, 0.7123]], "relaxed_in": "r²SCAN", "starting_structure": "a calculated one from the Alexandria database"}, "ground_state": {"method": "r²SCAN", "program": "dft", "energy_above_hull_meV_per_atom": 27, "magnetic_order": "antiferromagnetic"}, "notes_on_the_results": {"notes": ["They are fitted to E = −Σ J e·e over pairs of unit vectors, so a positive J favours parallel spins. There are 6 couplings, out to 9.1 Å, which take in those of longer bonds. The fit misses the energies by 0.00 meV per spin, where those energies span 2.8 meV per spin.", "All of one atom's couplings add up to: Os +1.14 meV. In such a sum each counts as positive where it favours this order. In the model, parallel spins lie 2.8 meV per spin above this order, with the structure held.", "Cooled in UppASD, the model ends in a spiral or canted state, 0.22 meV per spin below this order. That gain is 27.7% of the cooled state's energy. In that state the Os–Os pairs at 6.52 Å that are parallel in this order have a mean cosine of −0.50, and the Os–Os pairs at 6.52 Å that are opposed in this order have a mean cosine of −0.50.", "In a classical Monte Carlo (UppASD) the cooled state orders at 3.2 K, against 6.1 K in mean field. Since that state isn't the collinear order that was calculated, neither of its temperatures is given as a value. In one direction the order has next to no stiffness, so the Monte Carlo's figure depends much on the shape of the sample that was simulated, and isn't given as a value.", "The remaining notes are on the crystal's structure and ground state.", "Without a U, the gap in r²SCAN of a compound with moments on an open d shell can be several times too narrow."]}, "run_times": {"this_property": ["r²SCAN single point, 11 runs (28 atoms, spin-polarised): from 9 s to 26 s (both of those: 36 k-points) on 16 vCPUs (Intel Xeon), summing to 2.8 min.", "r²SCAN single point, 2 runs (14 atoms, 36 k-points, spin-polarised): 17 to 23 s each on 4 vCPUs (Intel Xeon).", "UppASD, classical Heisenberg Monte Carlo temperature scan with the model's ground state (4 spins and 40 couplings per cell, supercells of some thousands of spins): 22 s on 16 vCPUs (Intel Xeon).", "Together these used 54 vCPU-minutes."]}}